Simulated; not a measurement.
{"formula": "Mg2RuGa3", "space_group": "P6_3/mmc", "property": "relaxed structure and formation energy", "method": {"name": "r²SCAN", "program": "dft", "known_error": "On alloys and other crystals with few anions or none in our tests, it missed measured formation enthalpies by 0.05 eV per atom and volumes by 1.5% on average. Its competing phases and elements may have used any of our builds. Put on one zero, their energies agreed within 0.13 meV per atom in nine of ten, but about one magnetic run in fifty ended in another state."}, "notes": ["A learned potential took the relaxation's first steps, and DFT finished it. No distortion of lower symmetry was looked for, except any that an order of spins or orbitals brings, so the crystal may be unstable against one.", "The hull is built from a list of measured and predicted phases of these elements, in the same method. Most of those were relaxed by a learned potential and then loosely by DFT, which in a few left the potential's cell as it was.", "In our tests the cohesive energies of 22 transition metals missed by 0.4 eV per atom on average, and a compound carries its elements' errors in proportion.", "The states at the Fermi level are averaged over about 0.1 eV.", "The formation energy is relative to hcp Mg, hcp Ru and α-Ga."], "caution": "Some of these results are doubtful; see the notes after them.", "values": {"formation_energy_eV_per_atom": -0.287, "energy_above_hull_meV_per_atom": 48, "cohesive_energy_eV_per_atom": 3.33, "band_gap_eV": 0.0, "states_at_fermi_level_per_eV_per_atom": 0.49, "unenhanced_sommerfeld_coefficient_mJ_per_K2_per_mol_of_atoms": 1.15, "density_g_per_cm3": 6.01, "volume_Å3_per_atom": 16.52, "magnetic_order": "ferromagnetic", "kind_of_order_is_decided_in_this_method": true, "net_moment_μB_per_formula_unit": 0.46, "dimensions_of_bonding": 3, "is_polar": false, "nearest_neighbours_Å": {"Ru–Ga": 2.58, "Mg–Ga": 2.91}, "neighbours": {"Mg": "9 Ga (3 at 2.91 and 6 at 3.13 Å), 3 Ru at 3.03 Å and 4 Mg (3 at 3.10 and 1 at 3.46 Å)", "Ru": "6 Ga at 2.58 Å and 6 Mg at 3.03 Å [icosahedron]", "Ga": "2 Ru at 2.58 Å, 4 Ga (2 at 2.59 and 2 at 2.62 Å) and 6 Mg (2 at 2.91 and 4 at 3.13 Å) [icosahedron]"}, "lowest_mixture_of_other_formulas": [{"formula": "MgRuGa2", "space_group": "P2_1/c", "share_of_atoms": 0.667, "formation_energy_eV_per_atom": -0.373, "structure_is_by_analogy": true}, {"formula": "MgGa", "space_group": "Cmcm", "share_of_atoms": 0.333, "formation_energy_eV_per_atom": -0.173, "structure_is_by_analogy": true}], "energy_above_that_mixture_meV_per_atom": 20}, "structure": {"cell": {"a": 5.208, "c": 8.437}, "sites": [["Mg", "4f", "1/3", "2/3", 0.0449], ["Ru", "2a", 0, 0, 0], ["Ga", "6h", 0.8343, 0.6686, 0.25]], "relaxed_in": "r²SCAN", "before_relaxation": {"source": "a calculated one from the Alexandria database", "space_group": "P6_3/mmc", "cell": {"a": 5.265, "c": 8.492}, "sites": [["Mg", "4f", "1/3", "2/3", 0.0474], ["Ru", "2a", 0, 0, 0], ["Ga", "6h", 0.834, 0.668, 0.25]]}}, "notes_on_the_results": {"notes": ["The crystal lies 48 meV per atom above another structure of this formula, one built by analogy with a form of Mg₂MnGa₃, in space group Cmcm. That structure has a formation energy of −0.335 eV per atom and 16.3 Å³ per atom, and is listed with 12 atoms in its primitive cell. On its own mesh of k-points, that structure's gap is zero in r²SCAN.", "DFT often gives a metal weak moments that the real one lacks, so this one's may not be real."]}, "run_times": {"relaxation_and_ground_state": ["The learned potential PET-MAD, first guess at the structure, which DFT may not use (12 atoms): 22 s on 4 vCPUs (AMD EPYC).", "r²SCAN single point, 7 runs (12 atoms): from 12 s (245 k-points, light settings) to 35 s (288 k-points, spin-polarised, light settings) on 4 vCPUs (Intel Xeon), summing to 2.8 min.", "r²SCAN single point, 5 runs (spin-polarised): from 17 s (12 atoms, 600 k-points) to 36 s (24 atoms, 144 k-points, light settings) on 16 vCPUs (Intel Xeon), summing to 2.1 min.", "r²SCAN relaxation, 2 runs (12 atoms): 13 s (245 k-points, spin-polarised, 4 steps) and 13 s (600 k-points, 5 steps) on 16 vCPUs (Intel Xeon).", "r²SCAN single point (12 atoms, 245 k-points, spin-polarised, light settings): 1.7 min on 4 vCPUs (Intel Xeon).", "r²SCAN single point with band energies (12 atoms, 600 k-points, bands at 125 k-points, spin-polarised): 23 s on 16 vCPUs (Intel Xeon).", "Together these used 65 vCPU-minutes."]}}